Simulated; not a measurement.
{"formula": "Ca2MnPd7P3", "space_group": "I-4m2", "property": "magnetic ground state among collinear orders", "method": {"name": "r²SCAN", "program": "dft", "known_error": "On metals of V to Ni other than oxides and halides in our tests, it told rightly whether a magnet has a net moment or is an antiferromagnet in 82 of 96, made strong magnets' net moments 14% too large on average, and gave moments to 13 of 22 that have no magnetic order. Its competing phases and elements may have used any of our builds. Put on one zero, their energies agreed within 0.13 meV per atom in nine of ten, but about one magnetic run in fifty ended in another state."}, "notes": ["The moments are spins alone, and a site's is that within a sphere whose radius is about 0.4 of its atom's shortest bond.", "A label such as Pd1 counts that element's sites, in the structure's order.", "Plain r²SCAN's moments in the antiferromagnetic metals that we tested were about right where the measured ones are large, but 1 to 2 μB too high where those are about 2 μB or less. Plain r²SCAN also gives moments, small or large, to many metals that have no magnetic order."], "caution": "Some of these results are doubtful; see the notes after them.", "structure": {"cell": {"a": 4.084, "c": 26.231}, "sites": [["Ca", "4e", 0, 0, 0.1642], ["Mn", "2a", 0, 0, 0], ["Pd", "2b", 0, 0, 0.5], ["Pd", "4e", 0, 0, 0.2907], ["Pd", "4f", 0, 0.5, 0.0717], ["Pd", "4f", 0, 0.5, 0.5727], ["P", "2c", 0, 0.5, 0.25], ["P", "4e", 0, 0, 0.3793]], "relaxed_in": "r²SCAN", "starting_structure": "a calculated one, made by putting other elements into a structure from the Materials Project or the Crystallography Open Database and relaxing it with the learned potential PET-OMat"}, "values": {"magnetic_order": "antiferromagnetic", "kind_of_order_is_decided_in_this_method": false, "net_moment_μB_per_formula_unit": 0.0, "site_moments_μB": {"Mn": [4.33, -4.33], "Pd1": [0.12, -0.12], "Pd3": [0.08, -0.08], "Pd4": [0.08, -0.08]}, "list_of_orders": [{"order": "the ground state's order (spins opposed in none of the Mn–Mn pairs at 4.08 Å and all at 13.43 Å)", "energy_meV_per_magnetic_atom": -2.8}, {"order": "parallel spins", "energy_meV_per_magnetic_atom": 0}, {"order": "spins opposed in half of the Mn–Mn pairs at 4.08 Å and 1/4 at 13.43 Å", "energy_meV_per_magnetic_atom": 9.7}, {"order": "spins opposed in half of the Mn–Mn pairs at 4.08 Å and half at 13.43 Å", "energy_meV_per_magnetic_atom": 12.6}, {"order": "spins opposed in all of the Mn–Mn pairs at 4.08 Å and half at 13.43 Å", "energy_meV_per_magnetic_atom": 38}]}, "ground_state": {"method": "r²SCAN", "program": "dft", "energy_above_hull_meV_per_atom": 0}, "notes_on_the_results": {"notes": ["By their coarse meshes of k-points, the list's energies can be several meV off.", "The magnetic order is undecided, since the lowest states are too close to rank with confidence. One of them has a net moment of 4.8 μB per formula unit, and the values are for another. Spins are parallel out to 12.92 Å, and opposed in all of the Mn–Mn pairs at 13.43 Å and in all at 14.62 Å. The spins form alternating (001) layers, 13.1 Å apart.", "This is the lowest state found from five collinear starts. The list's distances and energies, per Mn, are from rougher runs with fewer k-points, on the structure relaxed from parallel spins. With the full k-points, and relaxed only where that promised a gain, this state lies 2.9 meV per Mn below parallel spins. Relaxing this order promised next to no gain, so its structure is the one to which the parallel start relaxed."]}}